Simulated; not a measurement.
{"formula": "Pb3Mn3(TeO6)(PO4)2", "space_group": "P321", "property": "dielectric response", "method": {"name": "r²SCAN+U (U = 1.7 eV on Mn) finite displacements for the vibrations and the Born charges, by forces and Berry phases, and HSE06 perturbation theory for the electronic permittivity, at 0 K, in its magnetic order and averaged over that order's domains", "program": "dft", "known_error": "In our tests of this method on magnetic insulators in which HSE06 gave a value, most of them with a U, the electronic permittivity was typically 5% from the measured one (12 crystals, whose mean errors reached 10%), and the static one typically 7% (15, many measured at room temperature, whose mean errors reached 21%)."}, "notes": ["Perturbation theory here doesn't take r²SCAN with spin, so the electronic permittivity is HSE06's, on the same structure.", "The indices and the reflectance, at normal incidence, hold well below the gap and above the vibrations, and the polarisability is by Clausius and Mossotti's relation. A single permittivity is a mean over directions, and the single index and the reflectance follow from the mean electronic permittivity. The principal indices are listed lowest first, and the birefringence is their spread.", "Tensors have x along a and y in the plane of a and b, and a Born tensor is that of the atom at its site's listed position, with a row for each direction of the field. An element's sites are numbered in the structure's order.", "The listed frequencies are harmonic, at Γ and transverse, with each degenerate set given once. Stability away from Γ wasn't calculated.", "The values leave out spin–orbit coupling.", "The remaining notes are on the crystal's structure and ground state.", "In our tests on oxides, the gap in r²SCAN with a U missed measured ones by 0.5 eV on average, and was about as often too wide as too narrow.", "With spin–orbit coupling a gap in r²SCAN+U is usually too narrow, so it needn't be nearer the real one than the gap without.", "r²SCAN+U can choose the wrong magnetic order, or give one to a crystal that really has none."], "caution": "Some of these results are doubtful; see the notes after them.", "values": {"static_permittivity": null, "electronic_permittivity": 3.49, "ionic_permittivity": null, "refractive_index": 1.87, "principal_refractive_indices": [1.865, 1.871, 1.871], "birefringence": 0.006, "reflectance_below_the_gap": 0.092, "electronic_polarisability_Å3_per_formula_unit": 36.5, "static_permittivity_tensor": null, "electronic_permittivity_tensor": [[3.5, 0, 0], [0, 3.5, 0], [0, 0, 3.48]], "born_charges_e": [{"site": "Pb", "mean": 3.08, "tensor": [[3.53, 0, 0], [0, 3.03, -0.37], [0, -0.28, 2.69]]}, {"site": "Mn", "mean": 2.33, "tensor": [[2.06, 0, 0], [0, 2.3, 0.11], [0, 0.01, 2.65]]}, {"site": "P", "mean": 3.59, "tensor": [[3.39, 0.08, 0], [-0.08, 3.39, 0], [0, 0, 3.99]]}, {"site": "Te", "mean": 4.61, "tensor": [[4.9, 0, 0], [0, 4.9, 0], [0, 0, 4.03]]}, {"site": "O1", "mean": -1.95, "tensor": [[-1.53, 0.08, 0], [-0.08, -1.53, 0], [0, 0, -2.78]]}, {"site": "O2", "mean": -2.0, "tensor": [[-1.8, 0.54, 0.43], [0.34, -2.24, 0.25], [0.55, 0.13, -1.97]]}, {"site": "O3", "mean": -2.02, "tensor": [[-2.5, 0.44, -0.22], [0.33, -1.78, 0.33], [-0.17, 0.41, -1.78]]}], "infrared_active_frequencies_cm-1": [21, 47, 47, 80, 80, 87, 91, 105, 110, 125, 151, 153, 197, 221, 231, 243, 279, 317, 331, 417, 431, 462, 477, 520, 541, 572, 579, 609, 625, 686, 940, 979, 991, 1049], "permittivity_that_each_adds": null, "other_optical_frequencies_cm-1": [94, 97, 159, 208, 260, 546, 591, 711, 939, 1059], "highest_polar_longitudinal_frequency_cm-1": 1100}, "structure": {"cell": {"a": 8.538, "c": 5.342}, "sites": [["Pb", "3e", 0.3981, 0, 0], ["Mn", "3f", 0.7471, 0, 0.5], ["P", "2d", "1/3", "2/3", 0.439], ["Te", "1a", 0, 0, 0], ["O", "2d", "1/3", "2/3", 0.7243], ["O", "6g", 0.0874, 0.2125, 0.7933], ["O", "6g", 0.2121, 0.7379, 0.329]], "relaxed_in": "r²SCAN+U (U = 1.7 eV on Mn)", "starting_structure": "a calculated one from the Materials Project"}, "ground_state": {"method": "r²SCAN+U", "program": "dft", "energy_above_hull_meV_per_atom": 5, "magnetic_order": "ferrimagnetic", "kind_of_order_is_decided_in_this_method": false}, "notes_on_the_results": {"notes": ["The static permittivity is too unsure to count as a result. It rests on a polar vibration so soft, at 21 cm⁻¹, that a small error in the forces would change it by more than a fifth. As calculated, the static permittivity would be 46.5 in the plane of a and b and 14.3 along c, with a mean of 35.8. The polar vibrations' mean frequency, weighted by what each adds and taken over inverse squares, is only roughly 25 cm⁻¹.", "The lowest optical vibration's kinetic energy is 65% Pb and 27% O, and the highest one's 56% O and 44% P.", "The stiffness against its softest strain is too small, or too uncertain, to tell whether the structure is mechanically stable.", "For comparison, the crystal was relaxed again and calculated wholly in PBEsol, with a U of 3.9 eV on Mn. Its volume there is 0.4% smaller. Its gap on the k-mesh is then 2.63 eV. That gives a mean electronic permittivity of 3.93 and no firm static one, with the lowest vibration at 15 cm⁻¹. That relaxation, and any run in PBEsol with phonons or Berry phases, count in this record's times, but not in its values.", "The remaining notes are on the crystal's structure and ground state.", "The magnetic order is undecided, since the lowest states are too close to rank with confidence.", "The gap depends on the order: in r²SCAN+U and on the same k-points, another state, with opposed spins and no net moment, has a gap that is 0.08 eV wider."]}, "run_times": {"this_property": ["r²SCAN+U finite-difference Γ-point phonons with their ground state (23 atoms, 60 k-points, spin-polarised): 55 min on 16 vCPUs (Intel Xeon).", "r²SCAN+U single point with Berry-phase polarisation, 70 runs (23 atoms, 96 k-points, spin-polarised): 24 s to 1.9 min each on 16 vCPUs, summing to 72 min.", "HSE06 single point (23 atoms, 16 k-points, spin-polarised): 95 s on 16 vCPUs (Intel Xeon).", "HSE06 DFPT permittivity and Born charges with their ground state (23 atoms, 16 k-points, further k-points of its own for the field's response, spin-polarised): 13 min on 32 vCPUs (Intel Xeon).", "PBEsol+U single point (23 atoms, 36 k-points, spin-polarised): 25 s on 4 vCPUs (AMD EPYC).", "PBEsol+U single point (23 atoms, 120 k-points, spin-polarised): 28 s on 16 vCPUs (AMD EPYC).", "PBEsol+U relaxation (23 atoms, 36 k-points, spin-polarised, 6 steps): 27 s on 16 vCPUs (AMD EPYC).", "PBEsol+U single point with band energies, 3 runs (23 atoms, 120 k-points, spin-polarised): from 40 s (bands at 37 k-points) to 48 s (bands at 77 k-points) on 16 vCPUs (AMD EPYC), summing to 2.2 min.", "PBEsol+U DFPT Γ-point phonons, permittivity and Born charges with their ground state (23 atoms, 48 k-points, further k-points of its own for the field's response, spin-polarised): 3.8 min on 16 vCPUs (Intel Xeon).", "Together these used 43 vCPU-hours."]}}